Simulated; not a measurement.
{"formula": "La6As2PTe3", "space_group": "C2/m", "property": "electric field gradients and quadrupole couplings", "method": {"name": "r²SCAN+rVV10", "program": "dft", "known_error": "In our tests on 74 crystals, 83 quadrupole couplings of various elements lay typically 10% from the measured ones, and within 25% four times in five, though small ones can be far off."}, "notes": ["The gradients are for atoms at rest. Vzz is the tensor's principal value of largest size. A coupling is the size of eQVzz/h, for the isotope's tabulated quadrupole moment Q (Stone, IAEA, INDC(NDS)-0833, 2021). A site's number counts its element's sites in the structure's order.", "Spin–orbit coupling is left out, which can move the gradients at and beside Te. In our tests it moved some heavy elements' by next to nothing, and Bi's in Bi₂Se₃ by over half."], "caution": "Some of these results are doubtful; see the notes after them.", "values": {"sites": {"La1": {"Vzz_1e21_V_per_m2": 0.58, "asymmetry": 0.36, "isotope": "139La", "quadrupole_coupling_size_MHz": 2.87, "highest_NQR_line_MHz": 0.607}, "La2": {"Vzz_1e21_V_per_m2": 0.24, "asymmetry": 0.55, "isotope": "139La", "quadrupole_coupling_size_MHz": 1.18, "highest_NQR_line_MHz": 0.246}, "La3": {"Vzz_1e21_V_per_m2": 0.39, "asymmetry": 0.17, "isotope": "139La", "quadrupole_coupling_size_MHz": 1.93, "highest_NQR_line_MHz": 0.413}, "As": {"Vzz_1e21_V_per_m2": 1.07, "asymmetry": 0.12, "Vzz_axis": "at 60° to its shortest bond (to La)", "isotope": "75As", "quadrupole_coupling_size_MHz": 8.05, "highest_NQR_line_MHz": 4.04}, "P": {"Vzz_1e21_V_per_m2": 0.39, "asymmetry": 0.66}, "Te1": {"Vzz_1e21_V_per_m2": 1.36, "asymmetry": 0.81}, "Te2": {"Vzz_1e21_V_per_m2": 1.09, "asymmetry": 0.14}}}, "structure": {"cell": {"a": 19.548, "b": 4.407, "c": 8.992, "beta": 105.02}, "sites": [["La", "4i", 0.1574, 0, 0.0943], ["La", "4i", 0.1722, 0, 0.5686], ["La", "4i", 0.4953, 0, 0.7716], ["As", "4i", 0.3336, 0, 0.667], ["P", "2a", 0, 0, 0], ["Te", "2c", 0, 0, 0.5], ["Te", "4i", 0.332, 0, 0.1667]], "relaxed_in": "r²SCAN+rVV10", "starting_structure": "a calculated one from the Alexandria database"}, "ground_state": {"method": "r²SCAN+rVV10", "program": "dft", "energy_above_hull_meV_per_atom": 0, "magnetic_order": "none"}, "notes_on_the_results": {"notes": ["By Löwdin's projections, As's p orbital along the axis of Vzz holds 1.32 electrons, and the two across it 1.31 each on average. These counts move charge from anions to cations, so they compare only between sites with like neighbours, and to about 0.03 electron. In our tests an imbalance of under 0.2 electron followed the gradient poorly.", "At La1, La2, La3, P, Te1 and Te2, a coarser mesh of k-points may change the gradient by up to a quarter, or by 0.04 × 10²¹ V/m² where it is small.", "Where the asymmetry is near 1, Vzz's sign and axis say little."]}, "run_times": {"this_property": ["r²SCAN+rVV10 single point with electric field gradients, 2 runs (12 atoms): 22 s (288 k-points) and 35 s (525 k-points) on 16 vCPUs (AMD EPYC).", "r²SCAN+rVV10 single point (12 atoms, 288 k-points): 32 s on 16 vCPUs (AMD EPYC).", "Together these used 24 vCPU-minutes."]}}